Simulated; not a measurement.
{"formula": "Pt9AgSn2", "space_group": "P4/mmm", "property": "plasma frequency and Fermi velocity", "method": {"name": "r²SCAN", "program": "The DFT code and BoltzTraP2 26.3.1", "known_error": "In our tests on 28 metals, its plasma frequencies missed the measured ones by 13% in the median and were mostly too high, most of all in the magnets Fe and FeSn, at 1.7 and 2.6 times the measured."}, "notes": ["BoltzTraP2 interpolated the bands from 693 irreducible k-points. The sums over the Fermi surface are at 300 K, without spin–orbit coupling. The plasma frequency is Drude's, unscreened. All electrons are taken to have one mean free path λ, which isn't calculated. Correlations that make electrons heavier are left out."], "structure": {"cell": {"a": 4.002, "c": 12.048}, "sites": [["Pt", "1a", 0, 0, 0], ["Pt", "2e", 0, 0.5, 0.5], ["Pt", "2g", 0, 0, 0.3346], ["Pt", "4i", 0, 0.5, 0.1656], ["Ag", "1c", 0.5, 0.5, 0], ["Sn", "2h", 0.5, 0.5, 0.3274]], "relaxed_in": "r²SCAN", "starting_structure": "a calculated one from the Alexandria database"}, "values": {"plasma_frequency_eV": 3.91, "rms_fermi_velocity_1e5_m_per_s": 3.4, "resistivity_times_mean_free_path_1e-16_ohm_m2": 12.1, "lowest_plasma_frequency_eV": 3.07, "highest_plasma_frequency_eV": 4.27, "resistivity_times_mean_free_path_along_best_axis_1e-16_ohm_m2": 10.6, "resistivity_times_mean_free_path_along_worst_axis_1e-16_ohm_m2": 17.2}, "ground_state": {"method": "r²SCAN", "program": "dft", "energy_above_hull_meV_per_atom": 31, "magnetic_order": "none"}, "notes_on_the_results": {"notes": ["The plasma frequency is 4.27 eV in the ab plane and 3.07 along c, with a root mean square of 3.91. On their own k-mesh, these sums have 0.81 states per eV and atom at the Fermi level.", "The resistivity times λ is 10.6 × 10⁻¹⁶ Ω m² in the ab plane and 17.2 along c, with a harmonic mean of 12.1."]}, "run_times": {"this_property": ["r²SCAN single point with band energies (12 atoms, 256 k-points, bands at 50 k-points): 29 s on 4 vCPUs (Intel Xeon).", "r²SCAN single point with band energies, 6 runs (12 atoms, 256 k-points): from 15 s (bands at 320 k-points) to 75 s (bands at 693 k-points) on 16 vCPUs, summing to 3.5 min.", "BoltzTraP2, band interpolation and Boltzmann transport, 4 runs (12 atoms, 9 bands): from 3 s (50 irreducible k-points) to 10 s (693 irreducible k-points) on 4 vCPUs (AMD EPYC), summing to 24 s.", "Together these used 60 vCPU-minutes."]}}